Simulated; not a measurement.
{"material": "amorphous TiO₂", "defect": "interstitial Cu", "method": "These results are calculated by density functional theory, in the hybrid HSE06 unless a key names another functional. The film is modelled by 6 periodic cells, with no surface, which were chosen from 8 for a low energy and a wide gap. First the learned potential PET-MAD-S 1.6 quenched them from the melt at about 50 K/ps, with springs to keep hot anions from pairing. r²SCAN then aged each by keeping whichever of over 100 local disturbances lowered it, and r²SCAN+rVV10 relaxed it to zero stress. Plain r²SCAN then relaxed its atoms once more. Each site is a random hollow of a cell. The film only relaxes about the defect, and isn't melted or annealed with it, so an impurity that was there during growth may be bonded otherwise. The search can move the defect by a bond or more, and to another place at each charge. Our plane-wave PAW DFT code relaxed each charge at fixed volume and spin, first in r²SCAN (500 eV) from distorted starts and from the neighbouring charges' structures, and then in HSE06 (450 eV) from the best of those, at Γ. Spin–orbit coupling and zero-point motion are left out. Charged cells have Kumagai and Oba's correction, and vertical levels that of Gake et al., both in our own code, with the film's dielectric constants from perturbation theory in r²SCAN, at Γ in one to three of its cells.", "known_error": "In our tests, mostly on vacancies, H and main-group guests in oxides and nitrides, a site's thermodynamic level in HSE06 moved by 0.05 eV in VASP at the same structures (root mean square), by 0.2 in a cell four times as large, and by 0.2 with 60% more starts, which moved a mean of six sites by 0.1. Most hardly moved, and a few by 1 eV or more. Those starts moved HSE06's vertical levels by 0.4 eV, and formation energies in both HSE06 and r²SCAN by 0.2, apart from two sites in Si₃N₄. Where we compared them, HSE06's gaps of such cells lay from about 1.5 eV under measured ones (SiO₂ and AlN) to about 1 over (Nb₂O₅), so whether a level near an edge is in a real film's gap isn't settled.", "check_against_measurements": "In HSE06, eleven vertical levels in amorphous oxides were 0.9 eV from measured absorption, photoemission and detrapping energies (root mean square), which misses our bar of 0.6, though an absorption also has the attraction that these leave out. The error in a change was 1.2 eV, against 2.1 for predicting none. HSE06's thermodynamic levels in two silicate glasses failed against redox potentials in melts: under 80% of pairs were in order, and changes were worse than predicting none. A melt compensates each charge and these cells don't, and the errors follow the defect's charge, by about 1 eV for each unit.", "definitions": "A level is the Fermi level at which two relaxed charges are equal in energy, whatever barrier lies between them. A vertical level keeps the atoms of its first charge, and has no attraction between electron and hole. Each method's edges are its own highest filled and lowest empty levels of the same cell with nothing added. They can be tail states, and they and the film's own traps can lie on the miscoordinated atoms that a fast quench leaves. U is the level at which a charge gains an electron less that at which it loses one. It is given only at sites where every carrier is on or beside the defect, and the spin on the Cu changes in both steps with no bond between anions made or broken, so its mean needn't be the difference of the mean levels. A carrier counts as spread if under about half of it lies in a sphere of 15 atoms' volume. So small a cell can't hold a shallow, hydrogen-like state. A state with no unpaired electron is spin-restricted. Each method has its own state of each charge, which is the lowest that it found, except that one with a spread carrier has to be 0.7 eV lower to count, and one with a carrier trapped elsewhere 0.5 eV. Charges that weren't tried can be lower, as the film itself can trap further carriers. A bond is any contact within 0.45 Å of the covalent radii's sum that no third atom bridges at over 80°. Formation energies have the Fermi level at the method's own valence edge, and exchange atoms with fcc Cu. They leave out what the glass itself gained, where undoing the defect shows a gain. If the Cu held all the change, its formal valence would be the charge. An atom's spin or share is that in its Voronoi cell.", "charges_tried": ["+3", "+2", "+1", "0", "−1"], "site": "3 of 6", "place_angstrom": [9.27, 9.57, 4.29], "the_host_cells_atoms_by_number_of_bonds_in_r2scan": {"O": {"2": 15, "3": 51, "4": 6}, "Ti": {"5": 11, "6": 23, "7": 2}}, "structure_before_relaxing_made_from_the_r2scan_host": {"lattice_angstrom": [[10.487, 0.106, 0.014], [0.114, 10.981, 0.241], [0.017, 0.239, 10.713]], "positions_angstrom": {"O1": [6.76, 10.45, 10.22], "O2": [5.53, 4.83, 2.28], "O3": [4.77, 5.55, 10.15], "O4": [4.25, 8.07, 8.54], "O5": [6.57, 1.28, 1.33], "O6": [2.35, 3.66, 6.35], "O7": [2.44, 10.53, 4.53], "O8": [7.01, 5.62, 9.1], "O9": [0.89, 9.74, 0.11], "O10": [2.96, 9.18, 2.09], "O11": [5.14, 6.14, 7.32], "O12": [2.54, 11.28, 7.85], "O13": [1.26, 11.02, 2.43], "O14": [10.51, 5.24, 1.99], "O15": [5.25, 8.4, 5.93], "O16": [8.03, 5.24, 6.68], "O17": [10.33, 3.77, 10.89], "O18": [1.51, 1.32, -0.18], "O19": [10.34, 4.93, 7.31], "O20": [3.52, 6.74, 1.22], "O21": [10.3, 7.32, 6.8], "O22": [0.78, 2.41, 7.95], "O23": [7.03, 9.34, 4.1], "O24": [3.74, 6.77, 4.85], "O25": [6.07, 3.58, 7.82], "O26": [4.7, 3.18, 0.64], "O27": [0.74, 2.7, 3.22], "O28": [9.84, 6.08, 9.46], "O29": [2.83, 9.12, 6.83], "O30": [0.33, 7.08, 0.6], "O31": [8.21, 10.33, 1.95], "O32": [8.21, 3.77, 2.57], "O33": [4.35, 1.87, 6.59], "O34": [9.52, 1.55, 1.7], "O35": [2.28, 6.34, 6.64], "O36": [9.49, 0.78, 10.05], "O37": [1.32, 7.17, 3.48], "O38": [3.7, 0.89, 0.93], "O39": [1.83, 5.41, 9.43], "O40": [3.73, 10.24, 10.18], "O41": [3.15, 4.97, 3.31], "O42": [10.23, 10.97, 6.58], "O43": [1.46, 1.49, 5.5], "O44": [0.58, 9.13, 5.17], "O45": [6.75, 1.93, 5.93], "O46": [3.51, 2.12, 3.72], "O47": [2.32, 4.02, 0.86], "O48": [6.95, 8.31, 8.52], "O49": [8.75, 9.08, 10.48], "O50": [0.47, 4.95, 4.96], "O51": [6.54, 6.06, 4.81], "O52": [5.69, 9.83, 1.75], "O53": [7.14, 3.56, 0.11], "O54": [5.52, 7.39, 3.0], "O55": [8.14, 7.61, 2.1], "O56": [1.34, 7.93, 8.83], "O57": [5.59, 1.83, 9.49], "O58": [9.43, 2.62, 5.8], "O59": [5.1, 4.12, 5.14], "O60": [5.49, 11.17, 4.68], "O61": [5.88, 7.73, 0.26], "O62": [5.42, 10.62, 7.65], "O63": [3.34, 3.02, 9.01], "O64": [6.24, 2.22, 3.41], "O65": [7.73, 0.83, 7.91], "O66": [9.6, 9.26, 8.29], "O67": [8.37, 7.79, 5.57], "O68": [8.86, 3.25, 8.81], "O69": [8.22, 0.63, 4.18], "O70": [10.38, 9.05, 2.5], "O71": [9.11, 6.4, 3.88], "O72": [7.87, 10.01, 6.6], "Ti73": [10.1, 7.09, 2.41], "Ti74": [6.88, 0.27, 3.06], "Ti75": [0.61, 5.41, 10.81], "Ti76": [2.98, 2.71, 10.76], "Ti77": [8.49, 1.1, 5.98], "Ti78": [5.48, 0.38, 0.22], "Ti79": [4.95, 5.67, 3.89], "Ti80": [7.42, 7.51, 3.91], "Ti81": [9.43, 6.11, 5.74], "Ti82": [3.8, 7.49, 6.71], "Ti83": [4.58, 8.16, 1.65], "Ti84": [1.9, 1.37, 3.67], "Ti85": [1.07, 6.27, 8.04], "Ti86": [3.83, 9.94, 8.34], "Ti87": [7.85, 9.9, 8.75], "Ti88": [0.51, 3.39, 6.18], "Ti89": [2.47, 10.56, 0.81], "Ti90": [1.44, 9.22, 3.44], "Ti91": [6.04, 1.59, 7.64], "Ti92": [1.59, 10.61, 6.23], "Ti93": [5.01, 2.14, 4.78], "Ti94": [0.11, 8.61, 9.93], "Ti95": [6.15, 4.94, 6.49], "Ti96": [5.8, 7.1, 9.22], "Ti97": [2.7, 2.28, 7.46], "Ti98": [3.92, 4.97, 1.14], "Ti99": [9.79, -0.08, 1.13], "Ti100": [6.17, 9.84, 5.77], "Ti101": [9.58, 9.05, 6.4], "Ti102": [9.91, 3.35, 2.09], "Ti103": [5.78, 3.96, 9.72], "Ti104": [6.61, 3.27, 1.87], "Ti105": [2.11, 5.84, 4.5], "Ti106": [8.69, 4.97, 8.52], "Ti107": [7.34, 8.94, 0.95], "Ti108": [10.29, 2.3, 9.58], "Cu109": [9.27, 9.57, 4.29]}}, "gap_in_hse06_ev": 4.27, "gap_in_r2scan_ev": 3.01, "levels": [{"charges": "+3/+2", "above_valence_edge_in_hse06_ev": 1.11, "below_conduction_edge_in_hse06_ev": 3.16, "above_valence_edge_in_r2scan_ev": 0.79}, {"charges": "+2/+1", "above_valence_edge_in_hse06_ev": 2.66, "below_conduction_edge_in_hse06_ev": 1.61, "above_valence_edge_in_r2scan_ev": 1.84}, {"charges": "+1/0", "above_valence_edge_in_hse06_ev": 3.5, "below_conduction_edge_in_hse06_ev": 0.77, "above_valence_edge_in_r2scan_ev": 2.85, "notes_on_hse06": ["Here a carrier lies mainly on the film's atoms beyond the defect's first neighbours at charge 0, in a trap that the film has anyway or that the defect made."]}, {"charges": "0/−1", "above_valence_edge_in_hse06_ev": 3.74, "below_conduction_edge_in_hse06_ev": 0.53, "above_valence_edge_in_r2scan_ev": 2.98, "notes_on_hse06": ["Here a carrier lies mainly on the film's atoms beyond the defect's first neighbours at charge 0 and −1, in a trap that the film has anyway or that the defect made."]}], "vertical_levels": [{"from_charge": "+3", "to_charge": "+2", "above_valence_edge_in_hse06_ev": 2.18, "below_conduction_edge_in_hse06_ev": 2.08}, {"from_charge": "+2", "to_charge": "+3", "above_valence_edge_in_hse06_ev": -0.12, "below_conduction_edge_in_hse06_ev": 4.39, "notes_on_hse06": ["Here it lies within the valence band."]}, {"from_charge": "+2", "to_charge": "+1", "above_valence_edge_in_hse06_ev": 3.76, "below_conduction_edge_in_hse06_ev": 0.51}, {"from_charge": "+1", "to_charge": "+2", "above_valence_edge_in_hse06_ev": 1.34, "below_conduction_edge_in_hse06_ev": 2.93}], "u_by_charge_in_hse06_ev": {"+2": 1.55}, "states_in_hse06": [{"charge": "+3", "unpaired_electrons": 0, "carriers": "on or beside the defect", "lowest_of_the_charges_tried_at_fermi_levels": "below 1.11 eV", "formation_energy_in_r2scan_ev": -3.93, "correction_included_in_hse06_ev": 0.9, "bonds_of_the_added_Cu": "O at 1.79, O at 1.81, O at 1.81, O at 1.87, O at 2.43 Å", "other_minima": [{"uncorrected_energy_over_this_in_hse06_ev": 0.49, "unpaired_electrons": 2}], "unpaired_electrons_tried_in_either_method": [0, 2], "starts": {"HSE06": 2, "r²SCAN": 19}, "largest_force_ev_per_angstrom": 0.025, "relaxed_positions_of_atoms_that_moved_over_0.15_angstrom": {"O7": [2.17, 10.37, 4.62], "O17": [10.42, 3.87, 10.77], "O21": [10.44, 7.35, 6.59], "O27": [0.62, 2.49, 3.11], "O31": [8.26, 10.46, 2.04], "O32": [8.23, 3.48, 2.43], "O34": [9.7, 1.53, 1.03], "O36": [9.54, 0.63, 9.58], "O40": [3.87, 10.3, 10.22], "O41": [3.08, 4.94, 3.45], "O42": [10.33, 10.81, 6.7], "O44": [-0.15, 9.22, 4.7], "O45": [6.74, 1.78, 5.85], "O48": [6.99, 8.38, 8.66], "O49": [8.87, 9.33, 10.65], "O58": [9.46, 2.48, 5.88], "O66": [9.53, 9.07, 8.34], "O67": [8.26, 7.66, 5.68], "O69": [8.22, 0.44, 4.12], "O70": [10.31, 9.11, 2.35], "Ti74": [6.61, 0.27, 2.97], "Ti78": [5.4, 0.32, 0.09], "Ti90": [1.52, 9.27, 3.28], "Ti92": [1.62, 10.73, 6.45], "Ti99": [9.72, -0.19, 0.59], "Ti102": [9.92, 3.25, 1.92], "Cu109": [9.25, 10.04, 3.49]}}, {"charge": "+2", "unpaired_electrons": 1, "carriers": "on or beside the defect", "lowest_of_the_charges_tried_at_fermi_levels": "above 1.11 eV and below 2.66 eV", "formation_energy_in_r2scan_ev": -3.14, "correction_included_in_hse06_ev": 0.56, "bonds_of_the_added_Cu": "O at 1.93, O at 1.93, O at 1.96, O at 1.97, O at 2.39 Å", "atoms_with_most_spin": [{"atom": "Cu109", "spin": 0.69}], "unpaired_electrons_tried_in_either_method": [1], "starts": {"HSE06": 2, "r²SCAN": 13}, "largest_force_ev_per_angstrom": 0.016, "relaxed_positions_of_atoms_that_moved_over_0.15_angstrom": {"O6": [2.27, 3.52, 6.33], "O7": [2.35, 10.39, 4.47], "O17": [10.43, 3.88, 10.74], "O20": [3.61, 6.7, 1.4], "O21": [10.45, 7.34, 6.68], "O27": [0.7, 2.51, 2.96], "O28": [9.93, 6.23, 9.44], "O31": [8.3, 10.43, 2.05], "O32": [8.25, 3.49, 2.48], "O34": [9.67, 1.56, 0.97], "O36": [9.47, 0.57, 9.63], "O41": [3.12, 4.9, 3.52], "O42": [10.2, 10.92, 6.77], "O43": [1.28, 1.38, 5.33], "O44": [0.18, 9.31, 4.97], "O48": [7.02, 8.44, 8.7], "O49": [8.91, 9.3, 10.7], "O52": [5.79, 9.88, 1.86], "O66": [9.56, 9.08, 8.38], "Ti74": [6.67, 0.29, 3.02], "Ti84": [1.86, 1.26, 3.57], "Ti87": [8.04, 10.1, 8.86], "Ti90": [1.57, 9.2, 3.25], "Ti94": [0.15, 8.46, 9.92], "Ti96": [5.9, 7.21, 9.18], "Ti99": [9.76, -0.22, 0.71], "Ti102": [9.93, 3.28, 1.88], "Cu109": [9.34, 10.06, 3.68]}}, {"charge": "+1", "unpaired_electrons": 0, "carriers": "on or beside the defect", "lowest_of_the_charges_tried_at_fermi_levels": "above 2.66 eV and below 3.50 eV", "formation_energy_in_r2scan_ev": -1.3, "correction_included_in_hse06_ev": 0.23, "bonds_of_the_added_Cu": "O at 1.96, O at 2.06, O at 2.11, O at 2.32, O at 2.34 Å", "other_minima": [{"uncorrected_energy_over_this_in_hse06_ev": 0.77, "unpaired_electrons": 2, "carriers": "some trapped elsewhere in the film"}], "unpaired_electrons_tried_in_either_method": [0, 2], "starts": {"HSE06": 2, "r²SCAN": 14}, "largest_force_ev_per_angstrom": 0.035, "relaxed_positions_of_atoms_that_moved_over_0.15_angstrom": {"Cu109": [9.32, 9.99, 3.98]}}, {"charge": "0", "unpaired_electrons": 1, "carriers": "some trapped elsewhere in the film", "lowest_of_the_charges_tried_at_fermi_levels": "above 3.50 eV and below 3.74 eV", "formation_energy_in_r2scan_ev": 1.55, "bonds_of_the_added_Cu": "O at 1.95, O at 2.05, O at 2.13, O at 2.36 Å", "atoms_with_most_spin": [{"atom": "Ti90", "spin": 0.86, "from_the_added_atom_angstrom": 2.8, "bonds": "O at 1.95, O at 1.95, O at 2.08, O at 2.13, O at 2.14, O at 2.16 Å"}], "other_minima": [{"uncorrected_energy_over_this_in_hse06_ev": 0.22, "unpaired_electrons": 1}], "unpaired_electrons_tried_in_either_method": [1], "starts": {"HSE06": 4, "r²SCAN": 13}, "largest_force_ev_per_angstrom": 0.034, "relaxed_positions_of_atoms_that_moved_over_0.15_angstrom": {"O10": [3.09, 9.23, 1.96], "Ti90": [1.6, 9.18, 3.41], "Cu109": [9.41, 10.02, 3.97]}}, {"charge": "−1", "unpaired_electrons": 2, "carriers": "some trapped elsewhere in the film", "lowest_of_the_charges_tried_at_fermi_levels": "above 3.74 eV", "formation_energy_in_r2scan_ev": 4.52, "correction_included_in_hse06_ev": -0.17, "bonds_of_the_added_Cu": "O at 1.94, O at 1.98, O at 2.30, O at 2.37, O at 2.39, Ti at 2.74 Å", "atoms_with_most_spin": [{"atom": "Ti90", "spin": 0.86, "from_the_added_atom_angstrom": 2.9, "bonds": "O at 1.95, O at 1.96, O at 2.08, O at 2.11, O at 2.13, O at 2.16 Å"}, {"atom": "Ti95", "spin": 0.72, "from_the_added_atom_angstrom": 6.4, "bonds": "O at 1.86, O at 1.96, O at 1.98, O at 2.02, O at 2.02 Å"}], "other_minima": [{"uncorrected_energy_over_this_in_hse06_ev": 0.08, "unpaired_electrons": 2}, {"uncorrected_energy_over_this_in_hse06_ev": 0.27, "unpaired_electrons": 0}], "unpaired_electrons_tried_in_either_method": [0, 2], "starts": {"HSE06": 6, "r²SCAN": 23}, "largest_force_ev_per_angstrom": 0.036, "relaxed_positions_of_atoms_that_moved_over_0.15_angstrom": {"O11": [5.06, 6.21, 7.43], "O21": [10.2, 7.28, 6.93], "O40": [3.81, 10.38, 10.15], "O67": [8.49, 7.83, 5.47], "Ti74": [6.73, 0.27, 2.99], "Cu109": [9.31, 9.97, 3.91]}}]}